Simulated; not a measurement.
{"formula": "BaSrPdPt", "space_group": "Amm2", "property": "optical response and colour of a metal", "method": {"name": "r²SCAN", "program": "dft", "known_error": "In our tests on 21 metals, its reflectance near 633 nm missed the measured one by 4 percentage points in the median, but by 19 to 28 in copper, TiN and AuAl₂, and in an earlier test by 38 in VN."}, "notes": ["The spectrum is that of independent particles, without local fields or spin–orbit coupling. The free electrons' damping isn't calculated, but taken as 0.1 eV. The transitions between bands are smeared by 0.1 eV, and their lifetimes, which would smooth peaks and dips, are left out.", "A reflectance is a flat surface's at normal incidence, and the colour is that of its mirror reflection in daylight. They and ε are means over polarisations. The film is free-standing and has that mean ε, and the sunlight is AM1.5G. The sphere is far smaller than the wavelength, and a value for a range is a mean over photon energy. The dip is the lowest clear local minimum from 390 to 750 nm, and its place is only rough."], "caution": "Some of these results are doubtful; see the notes after them.", "values": {"unscreened_plasma_energy_of_free_electrons_eV": null, "polarisation_of_plasmon_and_onset": "none, as they are those of the mean ε", "lowest_plasmon_eV": null, "interband_onset_eV": null, "reflectance_percent": {"450 nm": 44, "550 nm": 43, "633 nm": 41, "650 nm": 42}, "permittivity_at_633_nm": {"ε1": 3.1, "ε2": 11}, "dip_in_reflectance": {"wavelength_nm": 400, "reflectance_percent": 40}, "interband_ε2": {"0.5 eV": 41, "0.75 eV": 27, "1 eV": 22, "1.25 eV": 19, "1.5 eV": 17, "2 eV": 11, "3 eV": 10, "5 eV": 5.1}, "colour_CIELAB": {"L*": 71, "a*": -2, "b*": -2, "C*": 3}, "sunlight_absorbed_by_an_opaque_piece_percent": 54, "daylight_through_a_10_nm_film_percent": 36, "width_of_hyperbolic_range_eV": 0.0, "absorption_of_a_small_sphere_in_water_um2_per_um3": {"400 to 700 nm": 17, "700 to 1350 nm": 6.4}, "mean_interband_ε2_from_800_to_2500_nm": 24}, "structure": {"cell": {"a": 4.598, "b": 4.307, "c": 11.438}, "sites": [["Ba", "2a", 0, 0, 0], ["Sr", "2b", 0.5, 0, 0.278], ["Pd", "2b", 0.5, 0, 0.5745], ["Pt", "2a", 0, 0, 0.7159]], "relaxed_in": "r²SCAN", "starting_structure": "a calculated one from the Alexandria database"}, "ground_state": {"method": "r²SCAN", "program": "dft", "energy_above_hull_meV_per_atom": 23, "magnetic_order": "none"}, "notes_on_the_results": {"notes": ["In this method it is a semimetal, whose few free carriers depend on how the Fermi level is smeared. Their plasma energy comes out about 0.9 eV (1.4 along a, 0.6 along b and 0.6 along c), which is too rough to count as a value, and the plasmon gets none either.", "The mean ε₂ of the transitions between bands is already over 1 at 0.3 eV, the lowest energy that is looked at, so no onset is given.", "At 633 nm, by axis, ε is −4.3 + 17i along a, 5.3 + 8.8i along b and 8.3 + 8.6i along c. Depending on the polarisation, it reflects 56% along a, 34% along b and 34% along c, a contrast of 23 points by the unrounded values.", "The absorption of a small sphere of it in water has no strong, clear peak between 0.5 and 5 eV, but rises to 109 μm² per μm³ by 5 eV. The sphere's plasmon needs ε₁ near −3.5 and a small ε₂.", "From 1.10 eV to 4.62 eV, ε₁ is negative for one polarisation and positive for another, and that is the widest of several such stretches. But to count as hyperbolic it has to be larger in size than ε₂ in both, and no such range is 0.05 eV wide. Within that stretch it comes nearest at 2.64 eV, where ε is −5.2 + 9.3i along a, 3.9 + 12i along b and 8.1 + 12i along c.", "The remaining notes are on the crystal's structure and ground state.", "The ground state's bands, in r²SCAN, touch or overlap only slightly, and that functional can close a real gap."]}, "run_times": {"this_property": ["r²SCAN single point with independent-particle optics (4 atoms, 270 k-points, 135-point k-mesh for the optics, 80 bands, k·p interpolation between the k-points): 35 s on 4 vCPUs (AMD EPYC)."]}}